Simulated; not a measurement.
{"material": "Ir(111) on NaCl(001) (rock salt structure)", "family": "metal films on oxides and halides", "design": {"metal": "Ir(111)", "substrate": "NaCl(001)"}, "interface": "Ir(111) on NaCl(001) (rock salt structure)", "metal_structure": "fcc", "model": "A clean film on a clean face, at 0 K. It is strained to a common cell with at least six of its atoms to a layer, and never to a smaller one or a multiple of that, even where the two lattices match, so it usually meets the face at many different sites. The work of adhesion is the work to part them, or twice the metal's surface energy if that is less. The contact angle follows from it by the Young–Dupré equation.", "method": "r²SCAN+rVV10 with PAW at 450 eV, in the DFT code. The learned potential PET-MAD searched for the face's reconstruction and the film's placing, and DFT relaxed the lowest that it found, with the ceramic's lower half held and the film's outer layers rigid. There is no dipole correction. Each material's crystal and surface energy, and an insulator's band edges, were calculated once beforehand, and aren't among this design's timed runs.", "check_against_measurements": {"summary": "The work of adhesion was compared with published wetting, mostly read at second hand (Harding 1970, Ogino 1973, Li 1992, Gladkikh 2015, and others). Nearly all is of liquid drops, whose works were divided by 0.78, the median ratio of the liquids' measured tensions to the calculated surface energies. On 46 pairs, changes were 0.73 J/m² off, against 0.84 for predicting none, but changes of substrate alone were no better than predicting none, and Fe, Co and Ni on silica came out about 1 J/m² too low. So the least change is supported only for a change of metal. A single contact angle, fitted to all pairs, does better, at 0.60. Pairs that reacted in the laboratory were left out, though some are allowed here, such as Ti on MgO. The angle was not scored, and the height and the barrier are unchecked. Three pairs that were found later, on Y₂O₃ and BaTiO₃, were missed by 0.4 to 0.6 J/m², and leave those figures nearly as they are. Only 16 of the listed crystals were compared, so the rest are unchecked, as are films of Sb, Bi and compounds.", "properties": {"work of adhesion": {"bar": "missed, with an error in a change of 0.73 J/m² where at most 0.45 was allowed, and 73% of signs right where 80% were needed", "least_change_taken_as_resolved": "0.8 J/m²"}}, "failed": {"a work of adhesion's change between two substrates": "an error in a change of 0.68 J/m², against a bar of 0.45 and 0.60 for predicting no change"}}, "caution": "Some of these results are doubtful; see the notes after them.", "work_of_adhesion_J_per_m2": 0.48, "work_to_part_J_per_m2": 0.48, "work_to_part_before_sides_relax_J_per_m2": 0.52, "work_to_part_by_PET_MAD_J_per_m2": 0.25, "given_back_as_sides_relax_J_per_m2": {"film": 0.02, "ceramic": 0.03}, "contact_angle_degrees": 147, "metal_surface_energy_J_per_m2": 2.91, "ceramic_surface_energy_mean_of_both_faces_J_per_m2": 0.27, "first_layer_above_highest_ceramic_atom_angstrom": 2.71, "first_layer_to_nearest_ceramic_atom": {"Ir–Na": {"least_angstrom": 3.14, "mean_angstrom": 3.51, "film_atoms": 12, "film_atoms_near_the_least": 6, "near_means_within_angstrom": 0.35}, "Ir–Cl": {"least_angstrom": 2.62, "mean_angstrom": 3.5, "film_atoms": 12, "film_atoms_near_the_least": 1, "near_means_within_angstrom": 0.35}}, "in_the_top_angstrom_of_a_cell_of_the_bare_face": "1 Cl and 1 Na", "area_angstrom2": 77.5, "film_principal_strains": [0.0267, -0.0121], "angle_as_laid_between_film_shortest_in_plane_bond_and_face_shortest_repeat_degrees": 14.0, "k_mesh": [5, 2, 1], "electron_barrier_with_HSE06_edges_eV": 3.56, "ceramic_HSE06_gap_on_its_mesh_eV": 6.65, "barrier_range_over_the_middle_atoms_eV": 0.46, "barrier_definition": "The bulk's HSE06 conduction edge, lined up on the electrostatic potential at the slab's middle atoms, less the slab's r²SCAN+rVV10 Fermi level. The range is the span of those atoms' line-ups. That span is between single sites of a thin, relaxed slab, and isn't the mean's error. In 173 test designs the innermost atoms alone moved the mean by at most about 0.25 eV.", "bulk_HSE06_and_r2SCAN_edges_seconds_on_16_CPUs": 3, "structure_relaxed_by_PET_MAD": {"cell_angstrom": [[3.937, 3.937, 0.0], [-7.873, 11.81, 0.0], [0.0, 0.0, 26.386]], "elements": ["Na", "Na", "Na", "Na", "Na", "Cl", "Cl", "Cl", "Cl", "Cl", "Na", "Na", "Na", "Na", "Na", "Cl", "Cl", "Cl", "Cl", "Cl", "Na", "Na", "Na", "Na", "Na", "Cl", "Cl", "Cl", "Cl", "Cl", "Ir", "Ir", "Ir", "Ir", "Ir", "Ir", "Ir", "Ir", "Ir", "Ir", "Ir", "Ir", "Ir", "Ir", "Ir", "Ir", "Ir", "Ir", "Ir", "Ir", "Ir", "Ir", "Ir", "Ir", "Ir", "Ir", "Ir", "Ir", "Ir", "Ir", "Ir", "Ir", "Ir", "Ir", "Ir", "Ir", "Ir", "Ir", "Ir", "Ir", "Ir", "Ir", "Ir", "Ir", "Ir", "Ir", "Ir", "Ir"], "positions_angstrom": [[-1.966, 9.842, 5.595], [-5.903, 9.842, 5.595], [-5.903, 13.779, 5.595], [1.97, 5.905, 5.595], [-1.966, 5.905, 5.595], [-3.935, 7.873, 5.5], [-3.935, 11.81, 5.5], [-7.872, 11.81, 5.5], [0.001, 3.937, 5.5], [0.001, 7.873, 5.5], [-3.937, 7.873, 8.342], [-3.937, 11.81, 8.342], [0.0, 0.0, 8.342], [-0.0, 3.937, 8.342], [-0.0, 7.873, 8.342], [-1.968, 9.842, 8.342], [-5.905, 9.842, 8.342], [1.968, 1.968, 8.342], [1.968, 5.905, 8.342], [-1.968, 5.905, 8.342], [-1.966, 9.837, 11.175], [-5.842, 9.788, 11.247], [-5.886, 13.795, 11.22], [1.916, 5.963, 11.265], [-1.969, 5.902, 11.195], [-3.935, 7.876, 11.11], [-3.957, 11.838, 11.093], [-7.835, 11.821, 11.634], [0.032, 3.912, 11.079], [-0.004, 7.88, 11.11], [0.132, 9.859, 14.338], [0.781, 7.232, 14.321], [-6.451, 16.413, 14.335], [-3.81, 15.754, 14.203], [-3.162, 13.118, 14.331], [-2.493, 10.508, 14.348], [2.092, 11.82, 14.338], [2.754, 9.201, 14.349], [-4.462, 18.403, 14.331], [-1.841, 17.728, 14.361], [-1.168, 15.115, 14.325], [-0.527, 12.479, 14.319], [0.584, 11.377, 16.511], [1.236, 8.755, 16.515], [-5.983, 17.944, 16.49], [-3.366, 17.272, 16.499], [-2.704, 14.666, 16.47], [-2.037, 12.041, 16.512], [-1.389, 9.412, 16.517], [3.206, 10.724, 16.517], [-4.009, 19.905, 16.528], [-5.314, 15.323, 16.504], [-0.734, 16.63, 16.529], [-0.082, 13.997, 16.509], [1.03, 12.895, 18.673], [1.687, 10.271, 18.673], [2.343, 7.646, 18.673], [-2.906, 18.8, 18.673], [-2.25, 16.176, 18.673], [-1.594, 13.551, 18.673], [-0.938, 10.927, 18.673], [-0.282, 8.302, 18.673], [0.374, 5.678, 18.673], [-4.874, 16.832, 18.673], [-4.218, 14.207, 18.673], [-3.562, 11.583, 18.673], [0.156, 9.833, 20.886], [0.812, 7.209, 20.886], [-6.405, 16.394, 20.886], [-3.781, 15.738, 20.886], [-3.125, 13.114, 20.886], [-2.469, 10.49, 20.886], [2.124, 11.802, 20.886], [2.78, 9.177, 20.886], [-4.437, 18.363, 20.886], [-1.812, 17.707, 20.886], [-1.156, 15.082, 20.886], [-0.5, 12.458, 20.886]]}, "structure_relaxed_by_DFT": {"cell_angstrom": [[3.937, 3.937, 0.0], [-7.873, 11.81, 0.0], [0.0, 0.0, 26.386]], "elements": ["Na", "Na", "Na", "Na", "Na", "Cl", "Cl", "Cl", "Cl", "Cl", "Na", "Na", "Na", "Na", "Na", "Cl", "Cl", "Cl", "Cl", "Cl", "Na", "Na", "Na", "Na", "Na", "Cl", "Cl", "Cl", "Cl", "Cl", "Ir", "Ir", "Ir", "Ir", "Ir", "Ir", "Ir", "Ir", "Ir", "Ir", "Ir", "Ir", "Ir", "Ir", "Ir", "Ir", "Ir", "Ir", "Ir", "Ir", "Ir", "Ir", "Ir", "Ir", "Ir", "Ir", "Ir", "Ir", "Ir", "Ir", "Ir", "Ir", "Ir", "Ir", "Ir", "Ir", "Ir", "Ir", "Ir", "Ir", "Ir", "Ir", "Ir", "Ir", "Ir", "Ir", "Ir", "Ir"], "positions_angstrom": [[-1.966, 9.842, 5.595], [-5.903, 9.842, 5.595], [-5.903, 13.779, 5.595], [1.97, 5.905, 5.595], [-1.966, 5.905, 5.595], [-3.935, 7.873, 5.5], [-3.935, 11.81, 5.5], [-7.872, 11.81, 5.5], [0.001, 3.937, 5.5], [0.001, 7.873, 5.5], [-3.937, 7.873, 8.342], [-3.937, 11.81, 8.342], [0.0, 0.0, 8.342], [0.0, 3.937, 8.342], [0.0, 7.873, 8.342], [-1.968, 9.842, 8.342], [-5.905, 9.842, 8.342], [1.968, 1.968, 8.342], [1.968, 5.905, 8.342], [-1.968, 5.905, 8.342], [-1.957, 9.844, 11.15], [-5.861, 9.809, 11.18], [-5.886, 13.792, 11.172], [1.942, 5.943, 11.179], [-1.959, 5.909, 11.151], [-3.939, 7.892, 11.143], [-3.958, 11.836, 11.066], [-7.834, 11.82, 11.577], [0.033, 3.91, 11.068], [0.02, 7.867, 11.114], [0.117, 9.851, 14.298], [0.775, 7.237, 14.272], [-6.457, 16.417, 14.294], [-3.816, 15.756, 14.193], [-3.17, 13.11, 14.292], [-2.5, 10.512, 14.301], [2.098, 11.833, 14.299], [2.746, 9.203, 14.304], [-4.467, 18.406, 14.288], [-1.845, 17.731, 14.312], [-1.16, 15.12, 14.287], [-0.529, 12.475, 14.27], [0.579, 11.374, 16.458], [1.233, 8.751, 16.456], [-5.985, 17.938, 16.436], [-3.369, 17.267, 16.439], [-2.707, 14.66, 16.42], [-2.041, 12.04, 16.453], [-1.393, 9.409, 16.457], [3.202, 10.718, 16.458], [-4.013, 19.901, 16.47], [-5.315, 15.321, 16.442], [-0.739, 16.626, 16.468], [-0.088, 13.992, 16.452], [1.025, 12.892, 18.618], [1.681, 10.268, 18.618], [2.337, 7.643, 18.618], [-2.911, 18.797, 18.618], [-2.255, 16.173, 18.618], [-1.599, 13.548, 18.618], [-0.943, 10.924, 18.618], [-0.287, 8.3, 18.618], [0.369, 5.675, 18.618], [-4.88, 16.829, 18.618], [-4.224, 14.204, 18.618], [-3.568, 11.58, 18.618], [0.15, 9.83, 20.832], [0.807, 7.206, 20.832], [-6.41, 16.391, 20.832], [-3.786, 15.735, 20.832], [-3.13, 13.111, 20.832], [-2.474, 10.486, 20.832], [2.119, 11.799, 20.832], [2.775, 9.174, 20.832], [-4.442, 18.36, 20.832], [-1.818, 17.704, 20.832], [-1.162, 15.079, 20.832], [-0.506, 12.455, 20.832]]}, "notes_on_the_results": {"warnings": ["The ceramic's top, from which the height is taken, is at its highest Cl, and 0.41 Å above the bare face's. Of the atoms in its outer 1 Å, 1 of 5 Cl has risen by 0.45 Å and 2 of 5 Na have risen by 0.11 Å. The rest have kept their heights within 0.1 Å."]}, "run_times": ["search of a film's placings with PET-MAD (78 atoms): 42 s on 16 vCPUs (Intel Xeon).", "r²SCAN+rVV10 relaxation of a slab, 5 runs (30 to 78 atoms): 28 to 160 s each on 16 vCPUs (AMD EPYC, Intel Xeon).", "r²SCAN+rVV10 levels of a slab (78 atoms): 43 s on 16 vCPUs (AMD EPYC)."]}